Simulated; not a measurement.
{"material": "amorphous SiO₂/largely crystalline HfO₂ with an oxide layer of Tl, at 3.6×10¹⁴ cations/cm²", "family": "thinner and thicker dipole layers between amorphous silica and largely crystalline hafnia", "design": {"dopant": "Tl", "codopant": null, "share": 50, "cations": 4}, "added_cations_1e14_per_cm2": {"Tl": 3.63}, "method": "Learned potentials made this structure. NEP89 quenched the two films, and PET-MAD relaxed them, and then, with every mass set to 25 u, melted the middle of the stack at 5000 K, held it at 3200 K for 4.5 ps, cooled it to 1400 K in 9 ps and then to 100 K, and relaxed it. r²SCAN at 500 eV (PAW, Γ point, dipole correction) then relaxed it for up to 12 steps, towards 0.12 eV/Å. Atoms tagged 0 stayed where the potentials put them, and those tagged 2 moved as one body. The undoped stacks' and crystalline oxides' values were calculated beforehand in the DFT code, with the same PAW files. A threshold shift is the vacuum step of a blank, which is the same stack with a layer of HfO₂, less this stack's. The blank's layer has as many cations as this one. What HSE06 adds to the blank is taken from a blank with eight. No cell was tested for whether bonds still join the silica to the hafnia.", "check_against_measurements": "At this dose the method failed its check. With La, Al and Y, mean shifts from the blank were 0.165 V off, where predicting no shift gives 0.166, though the three came out in the measured order. From the stack with no layer, which wasn't the check's zero, they were 0.05 V off. The measured values were interpolated or scaled from other doses, and the other elements and quantities are unchecked at this one. No measured shift was compared for Tl.", "limits": "There is no silicon channel, gate metal or fixed charge, and the layer was put at the interface by hand. The potentials have no explicit long-range electrostatics. PET-MAD's energies favour large dipoles more than r²SCAN's do, so it probably exaggerates differences between layers. The slab's free faces can set its gap. The melt's height is fixed by an assumed volume for each oxide, which the added thickness mostly repeats.", "note": "This is one small glass. Its step scatters from glass to glass by 0.6 to 1.2 V, depending on the layer, so only the mean of many is a prediction. A state's shares are as the DFT code divides it among the atoms, and another division would give other shares.", "zero_of_the_shifts": "The blank only adds HfO₂ to HfO₂, which should shift nothing, yet its vacuum step lies 0.21 ± 0.05 V from that of the stack with no layer, for an unknown cause. So the zero of these shifts is unsure by about that much, and those from the blank were mostly more negative than the measured ones.", "threshold_shift_of_all_cells_V": {"mean": -0.675, "standard_error": 0.078, "cells": 127, "mean_from_the_stack_with_no_layer": -0.463}, "r2SCAN": {"vacuum_step_hafnia_less_silica_eV": -1.315, "slab_gap_eV": 3.894, "highest_filled_state_shares": {"O": 0.7, "Si": 0.03, "Hf": 0.01, "Tl": 0.26}, "lowest_empty_state_shares": {"O": 0.36, "Si": 0.02, "Hf": 0.18, "Tl": 0.45}, "threshold_shift_V": -0.298, "largest_force_left_eV_per_angstrom": 0.146, "dopants": {"Tl": {"effective_coordination_number": 3.85, "oxygen_bond_angstrom": 2.7, "share_of_its_oxygens_on_Si": 0.6, "share_of_its_oxygens_on_Hf": 0.53}}, "Si_O_Si_bridges": 47, "oxygens_on_one_Si": 3, "O_O_bonds": 0}, "structure_from_the_learned_potentials": {"cell_angstrom": [10.5, 10.5, 28.0], "elements": "O O O O O O Si O O O O Si O Si O O O O O O Si Si O O O Si O O Si Si O O Si O O O Si Si O O O Si O Si O Si O O O O O Si Si Si O O Si Si O Si O Si O Si O O O Si O O O Si O Hf Hf O O Hf O Hf Hf O O Hf O O Hf O O O O O Hf Hf Hf O O O O O O Hf O Hf O O O Hf O Hf O Hf Hf Hf O O Hf O O O O O O Hf O O O O O O O O Hf O O O Hf Hf O O Hf Hf O O O Tl Tl Tl Tl O", "tags": "011100101001001010101011100101000010110010110100011001110010010011011101122211221122222221111111222122221222111221111121211112221121122121222111111111", "positions_angstrom": [[5.513, 0.102, 5.682], [9.846, 0.67, 10.088], [10.429, 6.577, 12.187], [6.151, 6.892, 10.414], [1.048, 9.253, 6.445], [4.401, 6.578, 8.57], [4.319, 3.48, 9.798], [0.268, 1.223, 5.641], [8.165, 0.287, 12.082], [9.171, 1.807, 7.627], [7.974, 6.078, 5.512], [3.831, 2.704, 14.216], [6.774, 4.021, 6.491], [9.333, 6.546, 8.254], [8.108, 8.677, 10.507], [2.059, 8.61, 8.759], [10.075, 8.982, 11.789], [5.366, 3.629, 8.572], [9.472, 6.711, 9.859], [2.837, 3.448, 9.132], [5.135, 7.668, 9.458], [8.251, 4.642, 6.291], [4.411, 4.722, 10.854], [7.987, 6.901, 12.284], [5.207, 2.534, 15.08], [6.03, 10.327, 8.696], [4.247, 4.987, 6.528], [6.338, 0.147, 10.233], [10.263, 1.562, 8.779], [2.605, 8.955, 10.252], [8.074, 7.434, 7.7], [4.642, 2.486, 6.273], [9.298, 1.867, 6.007], [9.106, 3.44, 5.569], [0.206, 0.771, 12.73], [2.879, 0.58, 6.181], [7.198, 9.754, 11.275], [1.408, 6.36, 11.585], [4.71, 0.629, 8.155], [7.489, 8.835, 5.586], [3.528, 1.462, 13.093], [4.408, 0.924, 6.565], [1.82, 7.869, 11.138], [3.098, 1.464, 11.507], [7.22, 0.104, 7.642], [4.15, 5.271, 12.366], [5.75, 8.758, 8.459], [9.016, 5.047, 7.68], [2.831, 7.26, 6.625], [1.893, 2.601, 11.365], [2.583, 10.483, 10.925], [1.318, 0.357, 6.561], [1.547, 7.996, 7.352], [1.531, 3.585, 10.078], [2.677, 5.957, 12.548], [1.343, 5.128, 10.513], [7.268, 7.373, 6.266], [4.265, 6.544, 6.948], [6.238, 8.856, 12.278], [5.257, 3.793, 6.96], [1.049, 0.831, 8.098], [6.424, 7.241, 11.966], [5.643, 7.14, 6.306], [7.098, 10.354, 6.03], [4.358, 2.084, 10.664], [4.147, 8.526, 10.398], [0.276, 7.023, 7.634], [9.757, 0.099, 11.631], [5.36, 6.318, 12.795], [0.217, 3.023, 9.351], [8.124, 0.929, 5.369], [9.24, 7.556, 11.285], [3.804, 2.0, 17.09], [0.356, 1.627, 22.201], [0.357, 6.882, 22.199], [5.609, 2.78, 22.622], [7.442, 1.978, 16.852], [5.55, 3.12, 17.134], [9.11, 8.031, 22.624], [9.108, 9.466, 21.095], [0.346, 0.62, 18.451], [9.092, 9.698, 18.942], [2.102, 8.029, 22.625], [7.356, 6.883, 22.204], [7.356, 0.377, 20.614], [3.856, 0.377, 20.612], [2.107, 4.216, 21.102], [5.607, 8.031, 22.631], [9.107, 5.589, 22.572], [5.63, 4.451, 18.883], [2.099, 9.695, 18.934], [9.097, 1.731, 18.796], [2.114, 8.429, 17.348], [9.118, 8.424, 17.382], [7.356, 0.616, 18.471], [5.621, 6.978, 18.747], [7.36, 3.104, 20.807], [3.857, 5.628, 20.617], [0.36, 5.62, 20.619], [7.341, 9.71, 16.978], [0.358, 3.094, 20.81], [3.856, 6.879, 22.203], [5.604, 0.339, 22.569], [2.106, 9.464, 21.094], [5.648, 1.716, 18.656], [0.357, 8.344, 20.801], [2.11, 5.587, 22.573], [5.608, 4.22, 21.098], [0.341, 7.272, 16.907], [3.831, 0.609, 18.501], [3.877, 9.72, 17.009], [5.606, 9.468, 21.1], [9.11, 4.218, 21.101], [7.332, 5.811, 18.46], [2.106, 6.983, 18.728], [9.087, 4.46, 18.959], [2.095, 3.154, 17.146], [5.619, 9.698, 18.958], [2.105, 2.776, 22.63], [3.885, 4.467, 16.948], [3.857, 3.102, 20.813], [0.259, 4.485, 16.944], [2.437, 2.903, 15.036], [3.859, 5.796, 18.437], [0.265, 2.008, 16.874], [9.106, 0.337, 22.568], [3.858, 8.351, 20.814], [0.356, 0.37, 20.616], [3.864, 7.273, 16.923], [7.406, 4.469, 16.923], [7.356, 5.63, 20.62], [2.03, 1.723, 18.692], [5.582, 8.429, 17.382], [9.107, 2.779, 22.627], [5.605, 5.589, 22.572], [2.092, 4.463, 18.866], [7.357, 1.633, 22.197], [0.372, 5.83, 18.448], [7.356, 8.351, 20.813], [2.105, 0.334, 22.566], [3.856, 1.629, 22.198], [9.112, 3.177, 17.382], [0.34, 9.714, 16.977], [7.366, 7.248, 16.858], [4.18, 4.021, 13.336], [6.808, 0.616, 14.656], [8.164, 5.655, 14.668], [0.287, 2.989, 13.693], [1.306, 9.412, 13.754], [9.094, 6.964, 18.744]]}, "structure_after_r2SCAN": {"cell_angstrom": [10.5, 10.5, 28.0], "elements": "O O O O O O Si O O O O Si O Si O O O O O O Si Si O O O Si O O Si Si O O Si O O O Si Si O O O Si O Si O Si O O O O O Si Si Si O O Si Si O Si O Si O Si O O O Si O O O Si O Hf Hf O O Hf O Hf Hf O O Hf O O Hf O O O O O Hf Hf Hf O O O O O O Hf O Hf O O O Hf O Hf O Hf Hf Hf O O Hf O O O O O O Hf O O O O O O O O Hf O O O Hf Hf O O Hf Hf O O O Tl Tl Tl Tl O", "tags": "011100101001001010101011100101000010110010110100011001110010010011011101122211221122222221111111222122221222111221111121211112221121122121222111111111", "positions_angstrom": [[5.513, 0.102, 5.682], [9.799, 0.663, 10.068], [10.442, 6.534, 12.196], [6.122, 6.807, 10.41], [1.048, 9.253, 6.445], [4.401, 6.578, 8.57], [4.319, 3.429, 9.779], [0.268, 1.223, 5.641], [8.15, 0.176, 12.107], [9.171, 1.807, 7.627], [7.974, 6.078, 5.512], [3.856, 2.357, 14.058], [6.774, 4.021, 6.491], [9.333, 6.546, 8.254], [8.084, 8.585, 10.506], [2.059, 8.61, 8.759], [10.094, 8.933, 11.725], [5.366, 3.629, 8.572], [9.476, 6.662, 9.857], [2.837, 3.448, 9.132], [5.152, 7.655, 9.46], [8.251, 4.642, 6.291], [4.42, 4.583, 10.929], [7.998, 6.798, 12.275], [5.246, 1.981, 14.82], [6.03, 10.327, 8.696], [4.247, 4.987, 6.528], [6.348, 0.092, 10.243], [10.263, 1.562, 8.779], [2.607, 8.87, 10.248], [8.074, 7.434, 7.7], [4.642, 2.486, 6.273], [9.298, 1.867, 6.007], [9.106, 3.44, 5.569], [0.158, 0.778, 12.685], [2.879, 0.58, 6.181], [7.199, 9.669, 11.272], [1.42, 6.291, 11.634], [4.71, 0.629, 8.155], [7.489, 8.835, 5.586], [3.641, 1.213, 12.865], [4.408, 0.924, 6.565], [1.897, 7.752, 11.142], [3.104, 1.345, 11.34], [7.22, 0.104, 7.642], [4.128, 5.118, 12.434], [5.75, 8.758, 8.459], [9.016, 5.047, 7.68], [2.831, 7.26, 6.625], [1.936, 2.523, 11.321], [2.515, 10.417, 10.799], [1.318, 0.357, 6.561], [1.547, 7.996, 7.352], [1.537, 3.55, 10.08], [2.663, 5.809, 12.621], [1.354, 5.069, 10.555], [7.268, 7.373, 6.266], [4.265, 6.544, 6.948], [6.222, 8.736, 12.255], [5.257, 3.793, 6.96], [1.049, 0.831, 8.098], [6.444, 7.109, 11.962], [5.643, 7.14, 6.306], [7.098, 10.354, 6.03], [4.365, 1.979, 10.524], [4.167, 8.511, 10.403], [0.276, 7.023, 7.634], [9.736, 0.044, 11.606], [5.354, 6.187, 12.81], [0.215, 3.016, 9.356], [8.124, 0.929, 5.369], [9.25, 7.489, 11.299], [3.796, 0.664, 16.618], [0.307, 0.288, 21.876], [0.308, 5.543, 21.874], [5.56, 1.441, 22.297], [7.352, 0.679, 16.581], [5.534, 1.88, 16.927], [9.062, 6.692, 22.299], [9.059, 8.128, 20.77], [0.32, -0.703, 18.117], [9.052, 8.369, 18.598], [2.053, 6.69, 22.3], [7.307, 5.544, 21.879], [7.307, -0.962, 20.289], [3.807, -0.962, 20.287], [2.058, 2.877, 20.777], [5.558, 6.692, 22.306], [9.058, 4.25, 22.247], [5.632, 3.145, 18.605], [2.051, 8.377, 18.599], [9.067, 0.398, 18.458], [2.054, 7.095, 17.035], [9.063, 7.106, 17.027], [7.301, -0.712, 18.139], [5.582, 5.672, 18.452], [7.311, 1.765, 20.482], [3.808, 4.29, 20.292], [0.311, 4.281, 20.294], [7.288, 8.388, 16.653], [0.309, 1.755, 20.485], [3.807, 5.54, 21.878], [5.555, -1.0, 22.244], [2.057, 8.125, 20.769], [5.565, 0.389, 18.366], [0.308, 7.005, 20.476], [2.061, 4.248, 22.248], [5.559, 2.881, 20.773], [0.31, 5.95, 16.608], [3.789, -0.697, 18.137], [3.831, 8.409, 16.652], [5.557, 8.129, 20.775], [9.062, 2.879, 20.776], [7.305, 4.511, 18.151], [2.045, 5.677, 18.441], [9.04, 3.13, 18.628], [2.065, 1.911, 16.875], [5.566, 8.373, 18.624], [2.056, 1.437, 22.305], [3.847, 3.173, 16.8], [3.808, 1.763, 20.488], [0.226, 3.16, 16.646], [2.416, 2.29, 14.812], [3.806, 4.55, 18.188], [0.257, 0.684, 16.54], [9.057, -1.002, 22.243], [3.809, 7.012, 20.49], [0.307, -0.969, 20.291], [3.811, 5.957, 16.632], [7.372, 3.172, 16.611], [7.307, 4.291, 20.295], [2.03, 0.408, 18.35], [5.547, 7.102, 17.063], [9.058, 1.44, 22.302], [5.556, 4.25, 22.247], [2.014, 3.154, 18.58], [7.308, 0.294, 21.872], [0.307, 4.514, 18.135], [7.307, 7.012, 20.488], [2.056, -1.004, 22.241], [3.807, 0.29, 21.873], [9.069, 1.831, 17.054], [0.297, 8.401, 16.639], [7.285, 5.916, 16.543], [4.184, 3.853, 13.44], [5.549, -0.672, 14.613], [7.127, 4.143, 14.274], [0.306, 3.035, 13.558], [1.314, 9.6, 13.918], [9.04, 5.659, 18.407]]}, "run_times": ["melt and quench of 2 cells with the learned potential PET-MAD, 64 runs (150 atoms): 1,851 to 4,333 s each on 4 vCPUs (AMD EPYC, Intel Xeon).", "r²SCAN relaxation, 127 runs (150 atoms): 107 to 1,980 s each on 16 vCPUs (AMD EPYC, Intel Xeon).", "HSE06 single point, 4 runs (150 atoms): 478 to 861 s each on 16 vCPUs (AMD EPYC, Intel Xeon)."]}